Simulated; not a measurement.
{"formula": "BaLaZn4", "space_group": "Imm2", "property": "plasma frequency and Fermi velocity", "method": {"name": "r²SCAN", "program": "The DFT code and BoltzTraP2 26.3.1", "known_error": "In our tests on 28 metals, its plasma frequencies missed the measured ones by 13% in the median and were mostly too high, most of all in the magnets Fe and FeSn, at 1.7 and 2.6 times the measured."}, "notes": ["BoltzTraP2 interpolated the bands from 591 irreducible k-points. The sums over the Fermi surface are at 300 K, without spin–orbit coupling. The plasma frequency is Drude's, unscreened. All electrons are taken to have one mean free path λ, which isn't calculated. Correlations that make electrons heavier are left out."], "values": {"plasma_frequency_eV": 3.19, "rms_fermi_velocity_1e5_m_per_s": 3.66, "resistivity_times_mean_free_path_1e-16_ohm_m2": 20.2, "lowest_plasma_frequency_eV": 2.8, "highest_plasma_frequency_eV": 3.64, "resistivity_times_mean_free_path_along_best_axis_1e-16_ohm_m2": 16.5, "resistivity_times_mean_free_path_along_worst_axis_1e-16_ohm_m2": 23.4}, "structure": {"cell": {"a": 4.657, "b": 7.965, "c": 7.842}, "sites": [["Ba", "2a", 0, 0, 0], ["La", "2b", 0, 0.5, 0.0742], ["Zn", "4d", 0, 0.1778, 0.377], ["Zn", "4d", 0, 0.29, 0.7113]], "relaxed_in": "r²SCAN", "starting_structure": "a calculated one from the Open Quantum Materials Database"}, "ground_state": {"method": "r²SCAN", "program": "dft", "energy_above_hull_meV_per_atom": 50, "magnetic_order": "none"}, "notes_on_the_results": {"notes": ["The plasma frequency is 3.64 eV along a, 3.08 along c and 2.80 along b, with a root mean square of 3.19. On their own k-mesh, these sums have 0.71 states per eV and atom at the Fermi level.", "The resistivity times λ is 16.5 × 10⁻¹⁶ Ω m² along a, 22.1 along b and 23.4 along c, with a harmonic mean of 20.2.", "The remaining notes are on the crystal's structure and ground state.", "Another structure of this formula, one built by analogy with a form of LaScZn₄, in space group P6/mmm, lies 46 meV per atom below the crystal."]}, "run_times": {"this_property": ["r²SCAN single point with band energies (6 atoms, 320 k-points, bands at 89 k-points): 30 s on 4 vCPUs (Intel Xeon).", "r²SCAN single point with band energies, 4 runs (6 atoms, 320 k-points): from 7 s (bands at 231 k-points) to 40 s (bands at 591 k-points) on 16 vCPUs, summing to 89 s.", "BoltzTraP2, band interpolation and Boltzmann transport, 3 runs (6 atoms, 4 bands): from 4 s (89 irreducible k-points) to 6 s (591 irreducible k-points) on 4 vCPUs (AMD EPYC), summing to 14 s.", "Together these used 27 vCPU-minutes."]}}